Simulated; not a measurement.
{"formula": "Nb4Ge2CN", "space_group": "P-3m1", "property": "orbital make-up of the electronic states", "method": {"name": "r²SCAN, with Löwdin's projections of the states", "program": "our DFT code", "known_error": "In our tests on 61 crystals, our DFT code and VASP agreed within 0.05 eV on a centre and 1 point on a share nine times in ten, but another choice of orbitals often changes a share by 10 to 60% of itself, and typically moves a centre by 0.1 eV, or by 0.3 for an early metal's d and 0.7 for a metal's p."}, "notes": ["Our DFT code projects the states on free atoms' orbitals, made orthogonal by Löwdin's method, and our own script averages over energy, so counts and shares are approximate.", "A shell's centre is the mean energy of the middle 80% of its filled states, over all its element's atoms, and its marks are the means around their 10% and 90% points. Its count includes its share of the bonds, so a formally empty shell has one too.", "What a shell has below the lowest energy that is counted, as in the 2s bands of N, O and F, is left out, so its count can be short.", "Energies are from the Fermi level, and states are counted down to −12 eV, or −17 for Ge 4s. A shell may have gaps between its marks, so its centre is a mean and needn't be a level. Weight in a distant band can pull a mark far out, and the centre too.", "Densities of states are of both spins, and are converged to about 5%, except beside narrow peaks and in dips. Those at the Fermi level are averaged over about 0.1 eV, so beside a steep edge they take in its tail.", "The rest of the states lies in shells that aren't named, such as most elements' outer s, or in no orbital, as between the atoms. Most metals' empty p shells aren't projected on, so their neighbours' counts and shares take in part of that weight."], "structure": {"cell": {"a": 3.279, "c": 12.244}, "sites": [["Nb", "2d", "1/3", "2/3", 0.094], ["Nb", "2d", "1/3", "2/3", 0.4099], ["Ge", "2d", "1/3", "2/3", 0.7473], ["C", "1a", 0, 0, 0], ["N", "1b", 0, 0, 0.5]], "relaxed_in": "r²SCAN", "starting_structure": "a calculated one from the Open Quantum Materials Database"}, "values": {"filled_shells": {"Nb 4d": {"electrons_per_atom": 4.0, "centre_eV": -3.41, "lower_mark_eV": -7.6, "upper_mark_eV": -0.7}, "Ge 4s": {"electrons_per_atom": 1.3, "centre_eV": -9.12, "lower_mark_eV": -10.7, "upper_mark_eV": -5.6}, "Ge 4p": {"electrons_per_atom": 2.8, "centre_eV": -3.24, "lower_mark_eV": -6.3, "upper_mark_eV": -1.0}, "C 2p": {"electrons_per_atom": 3.2, "centre_eV": -4.65, "lower_mark_eV": -5.9, "upper_mark_eV": -3.0}, "N 2p": {"electrons_per_atom": 4.0, "centre_eV": -6.48, "lower_mark_eV": -7.3, "upper_mark_eV": -4.5}}, "states_at_the_fermi_level_per_eV_per_atom": 0.36, "mean_states_per_eV_per_atom_in_ranges_from_the_fermi_level": {"−1.5 to 0 eV": 0.43, "−0.3 to 0 eV": 0.37, "0 to 0.3 eV": 0.41, "0 to 1.5 eV": 0.53}, "shares_at_the_fermi_level_percent": {"Nb 4d": 73, "Ge 4p": 15, "N 2p": 4, "C 2p": 4, "Ge 4s": 2, "the rest": 2}, "states_at_the_fermi_level_per_eV_per_atom_of_its_element": {"Nb 4d": 0.52, "Ge 4s": 0.025, "Ge 4p": 0.22, "C 2p": 0.1, "N 2p": 0.11}}, "ground_state": {"method": "r²SCAN", "program": "our DFT code", "energy_above_hull_meV_per_atom": 86, "magnetic_order": "none"}, "notes_on_the_results": {"notes": ["Within 1.5 eV of the Fermi level the density of states, per eV and atom and averaged over about 0.1 eV, is highest (0.72) at +1.40 eV. Within 1.5 eV of the Fermi level it is lowest (0.31) at −0.45 eV."]}, "run_times": {"this_property": ["Our DFT code, r²SCAN single point with density of states (8 atoms, 432 k-points, 3,174-point k-mesh for the density of states): 7 s on 16 vCPUs (AMD EPYC)."]}}